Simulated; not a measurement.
{"material": "HfSi on ZnTe(110)", "family": "semiconductors under one contact", "design": {"semiconductor": "ZnTe", "face": "(110)", "contact": "HfSi"}, "name": "HfSi on ZnTe(110)", "semiconductor": "ZnTe", "semiconductor_face": "(110)", "contact": "HfSi", "contact_structure": "FeB type", "contact_space_group": "Pnma", "spin": "none, so any magnetic order is left out", "terminating_element": null, "segregated_element": null, "method": "Periodic cells of alternating semiconductor and contact, each with two interfaces and its own orientation of the contact, which takes the strain. The learned potential PET-MAD chose each cell's endings and arrangement. Our DFT code then relaxed all but the semiconductor's middle in r²SCAN (PAW, 480 eV). A barrier joins r²SCAN's Fermi level to the bulk's HSE06 band edges through the electrostatic potential in that middle, with spin–orbit coupling in the valence edge. It and the interface energy are means of the cell's two interfaces. The interface energy is against the bulk semiconductor and the strained contact, whose strain energy is the learned potential's, at the chemical potentials given, which are in the middle of any range that is left free, and against the pure element for any added atoms. That with no reservoir has each cell at the potentials that favour it least, of those that the two crystals allow. A relaxation has settled once its forces are under 0.12 eV/Å and the next step promises under 0.03 eV, or once they are under 0.35 eV/Å and two steps have gained under 0.03 eV.", "check_against_measurements": {"summary": "The calculated electron barriers were compared with 84 published values, for cleanly laid metals and a few silicides on 16 semiconductors, and their difference between two semiconductors under one contact was 0.42 eV off (root mean square), or 0.38 eV without two partly finished cases. Diamond, SiC, GaN and ZnO were then set aside, as their barriers had been 0.6 to 1.2 eV off in separate checks of changing the contact, and on the other eleven it was 0.30 eV off, against 0.58 eV for predicting none, with barriers that were 0.16 eV too low on average, and nearly 0.4 eV on ZnS, ZnTe and CdTe. The difference between two contacts on one III–V crystal was worse than predicting none, and so was that between two nitrides or other such compounds on Si or Ge. On Ge, counting a later comparison, six of the seven contacts that were calculated under 0.35 eV measure 0.49 to 0.60. The ordered alloys, InAs, GaSb, AlSb, AlP, BP, BAs, BeTe, CdSe, the polar faces of CdS, compound contacts on any of these but Si and Ge, hole barriers, interface energies and the effect of changing the face are unchecked.", "properties": {"electron barrier": {"bar": "missed, with an error in a change of 0.42 eV, against a bar of 0.40 and 1.50 for predicting no change, once two partly finished cases are counted", "least_change_taken_as_resolved": "0.45 eV"}}, "failed": {"a barrier's change between two contacts on one III–V crystal": "an error in a change of 0.22 eV, against a bar of 0.40 and 0.17 for predicting no change", "a barrier's change between two nitrides or other such compounds on Si or Ge": "an error in a change of 0.36 eV, against a bar of 0.40 and 0.26 for predicting no change"}}, "notes": ["with one cell, the barrier is that of the arrangement found, and another search could give a different one", "every interface is clean and at 0 K; the search lets the outer 3 to 4 Å of each crystal mix, which for a reactive metal can take up most or all of the contact, as that may be only 11 Å thick", "the search is short and can miss the lowest arrangement, and the barriers have no image lowering or band bending", "the k-mesh is shifted to leave out the zone's centre, so states at a band's very edge aren't sampled; a negative barrier means that the Fermi level lies in the band, and its size is rough", "VASP supplied the band edges' small steps from the k-mesh to the true extrema, and the spin–orbit shift"], "caution": "Some of these results are doubtful; see the notes after them.", "electron_barrier_eV": 0.89, "hole_barrier_eV": 1.07, "hse06_band_gap_eV": 1.96, "interface_energy_J_per_m2": 1.0, "interface_energy_with_no_reservoir_J_per_m2": 1.98, "values_are": "means over the cells", "cells_without_a_result": 0, "barrier_standard_error_eV": 0.14, "barrier_standard_error_is": "from the 0.14 eV by which such a contact's cells usually scatter", "chemical_potentials_against_the_elements_eV": {"Zn": -0.57, "Te": -0.57, "Hf": -0.86, "Si": -0.86}, "cells": [{"contact_face": "(100)", "contact_strains_percent": [1.3, -0.8], "area_angstrom2": 79.3, "formula": "Hf32Si24Te45Zn40", "electron_barrier_eV": 0.89, "hole_barrier_eV": 1.07, "interface_energy_J_per_m2": 1.0, "rough_electron_barriers_at_the_semiconductors_upper_and_lower_faces_from_the_field_in_its_middle_eV": [1.01, 0.76], "k_mesh": [4, 4, 1], "largest_force_eV_per_angstrom": 0.074, "relaxation_settled": true, "thickest_mixed_layer_angstrom": 0.0, "contact_atoms": 56, "contact_atoms_over_3.6_angstrom_from_the_semiconductors": 40, "structure_from_the_learned_potential": {"lattice_angstrom": [[4.324, 6.115, 0.0], [-8.647, 6.115, 0.0], [-1.609, 1.056, 44.657]], "species": ["Si", "Si", "Si", "Si", "Si", "Si", "Si", "Si", "Hf", "Hf", "Hf", "Hf", "Hf", "Hf", "Hf", "Hf", "Te", "Te", "Te", "Zn", "Zn", "Te", "Te", "Te", "Zn", "Te", "Zn", "Zn", "Zn", "Te", "Zn", "Te", "Te", "Zn", "Te", "Zn", "Te", "Zn", "Te", "Zn", "Te", "Te", "Te", "Zn", "Zn", "Zn", "Te", "Te", "Te", "Zn", "Zn", "Zn", "Te", "Te", "Te", "Zn", "Zn", "Zn", "Te", "Te", "Te", "Zn", "Zn", "Zn", "Te", "Te", "Te", "Zn", "Zn", "Zn", "Te", "Te", "Te", "Zn", "Zn", "Zn", "Zn", "Zn", "Zn", "Te", "Te", "Te", "Te", "Te", "Te", "Zn", "Zn", "Zn", "Zn", "Zn", "Zn", "Te", "Te", "Te", "Te", "Te", "Te", "Te", "Te", "Zn", "Zn", "Hf", "Hf", "Hf", "Hf", "Hf", "Hf", "Hf", "Hf", "Si", "Si", "Si", "Si", "Si", "Si", "Si", "Si", "Hf", "Hf", "Hf", "Hf", "Hf", "Hf", "Hf", "Hf", "Si", "Si", "Si", "Si", "Si", "Si", "Si", "Si", "Hf", "Hf", "Hf", "Hf", "Hf", "Hf", "Hf", "Hf"], "cartesian_positions_angstrom": [[-1.63, 7.81, -18.786], [2.688, 4.718, -18.769], [0.532, 1.648, -18.74], [-3.801, 4.758, -18.745], [0.627, 8.485, -18.23], [-1.543, 5.442, -18.164], [-5.869, 8.447, -18.126], [-3.684, 11.522, -18.11], [0.521, 3.962, -17.36], [2.673, 7.001, -17.338], [-1.564, 10.029, -17.276], [-3.701, 7.065, -17.279], [-2.646, 3.86, -16.378], [-0.498, 7.053, -16.374], [-4.915, 10.059, -16.265], [-6.964, 6.921, -16.201], [-0.515, 2.403, -15.14], [1.515, 5.508, -15.102], [-4.575, 5.474, -15.014], [-2.605, 8.561, -14.967], [-5.934, 8.643, -14.149], [-3.574, 11.055, -13.984], [-2.128, 7.657, -12.211], [-2.18, 1.672, -11.967], [-0.092, 0.12, -11.776], [-6.484, 7.747, -11.74], [-4.296, 6.341, -11.639], [0.058, 6.439, -11.438], [-2.177, 9.14, -9.873], [-4.317, 4.544, -9.772], [-2.159, 2.987, -9.723], [-4.283, 10.731, -9.724], [-0.022, 4.568, -9.676], [-6.444, 9.272, -9.595], [-2.168, 7.664, -7.648], [-4.313, 6.096, -7.567], [2.166, 7.63, -7.551], [-8.628, 6.122, -7.532], [-6.468, 7.642, -7.547], [-0.012, 6.134, -7.522], [-4.324, 4.586, -5.405], [-4.324, 10.701, -5.405], [0.0, 4.586, -5.405], [-2.162, 9.172, -5.405], [-6.486, 9.172, -5.405], [-2.162, 3.057, -5.405], [-2.162, 7.643, -3.243], [-6.486, 7.643, -3.243], [-2.162, 1.529, -3.243], [-4.324, 6.115, -3.243], [-8.647, 6.115, -3.243], [0.0, 6.115, -3.243], [-4.324, 4.586, -1.081], [-4.324, 10.701, -1.081], [0.0, 4.586, -1.081], [-2.162, 9.172, -1.081], [-6.486, 9.172, -1.081], [-2.162, 3.057, -1.081], [-2.162, 7.643, 1.081], [-6.486, 7.643, 1.081], [-2.162, 1.529, 1.081], [-4.324, 6.115, 1.081], [-8.647, 6.115, 1.081], [0.0, 6.115, 1.081], [-4.324, 4.586, 3.243], [-4.324, 10.701, 3.243], [0.0, 4.586, 3.243], [-2.162, 9.172, 3.243], [-6.486, 9.172, 3.243], [-2.162, 3.057, 3.243], [-2.162, 7.643, 5.405], [-6.486, 7.643, 5.405], [-2.162, 1.529, 5.405], [-4.324, 6.115, 5.405], [-8.647, 6.115, 5.405], [0.0, 6.115, 5.405], [-2.162, 3.071, 7.536], [-6.481, 9.178, 7.546], [-2.158, 9.179, 7.548], [-4.32, 10.71, 7.581], [0.0, 4.596, 7.579], [-4.323, 4.603, 7.593], [2.162, 7.608, 9.677], [-6.476, 7.636, 9.715], [-2.168, 7.641, 9.72], [-0.015, 6.096, 9.781], [-4.306, 12.206, 9.784], [-4.319, 6.089, 9.814], [-2.152, 3.466, 11.329], [2.157, 3.512, 11.372], [-2.159, 9.581, 11.442], [-0.024, 4.728, 12.037], [-4.322, 10.852, 12.052], [-4.291, 4.696, 12.073], [-2.861, 8.148, 14.943], [-6.092, 6.195, 15.097], [-0.291, 2.184, 15.242], [2.064, 4.92, 15.317], [-4.014, 2.897, 15.86], [-2.168, 5.731, 15.972], [-4.203, 11.766, 16.018], [-2.099, 10.24, 17.031], [2.153, 7.274, 17.073], [-4.422, 7.34, 17.119], [-0.022, 4.277, 17.126], [-7.508, 7.304, 17.981], [-1.046, 7.282, 18.022], [-5.371, 10.314, 18.06], [-3.155, 4.286, 18.17], [-5.455, 5.764, 18.974], [-3.28, 8.874, 18.981], [-1.123, 2.733, 18.989], [1.044, 5.824, 18.998], [3.354, 6.472, 19.486], [1.153, 3.428, 19.504], [-0.988, 9.521, 19.536], [-3.175, 6.539, 19.561], [-1.056, 5.014, 20.482], [-5.4, 8.057, 20.467], [1.109, 8.057, 20.486], [-3.222, 11.117, 20.478], [-2.13, 8.068, 21.514], [2.198, 5.001, 21.492], [-4.298, 4.999, 21.502], [0.027, 1.932, 21.492], [0.094, 6.482, 22.445], [-4.243, 9.544, 22.433], [-2.069, 3.427, 22.438], [-6.401, 6.492, 22.432], [-2.174, 5.793, 23.004], [-6.502, 8.85, 23.017], [-0.003, 8.851, 23.013], [-4.336, 11.907, 23.02], [0.046, 4.206, 23.944], [-4.276, 7.279, 23.935], [2.219, 7.277, 23.944], [-2.106, 10.35, 23.926], [-1.044, 7.276, 24.964], [-5.365, 10.34, 24.986], [-3.191, 4.231, 24.975], [-7.515, 7.271, 24.995]]}, "structure_relaxed_in_r2scan": {"lattice_angstrom": [[4.324, 6.115, 0.0], [-8.647, 6.115, 0.0], [-1.631, 1.07, 44.64]], "species": ["Si", "Si", "Si", "Si", "Si", "Si", "Si", "Si", "Hf", "Hf", "Hf", "Hf", "Hf", "Hf", "Hf", "Hf", "Te", "Te", "Te", "Zn", "Zn", "Te", "Te", "Te", "Zn", "Te", "Zn", "Zn", "Zn", "Te", "Zn", "Te", "Te", "Zn", "Te", "Zn", "Te", "Zn", "Te", "Zn", "Te", "Te", "Te", "Zn", "Zn", "Zn", "Te", "Te", "Te", "Zn", "Zn", "Zn", "Te", "Te", "Te", "Zn", "Zn", "Zn", "Te", "Te", "Te", "Zn", "Zn", "Zn", "Te", "Te", "Te", "Zn", "Zn", "Zn", "Te", "Te", "Te", "Zn", "Zn", "Zn", "Zn", "Zn", "Zn", "Te", "Te", "Te", "Te", "Te", "Te", "Zn", "Zn", "Zn", "Zn", "Zn", "Zn", "Te", "Te", "Te", "Te", "Te", "Te", "Te", "Te", "Zn", "Zn", "Hf", "Hf", "Hf", "Hf", "Hf", "Hf", "Hf", "Hf", "Si", "Si", "Si", "Si", "Si", "Si", "Si", "Si", "Hf", "Hf", "Hf", "Hf", "Hf", "Hf", "Hf", "Hf", "Si", "Si", "Si", "Si", "Si", "Si", "Si", "Si", "Hf", "Hf", "Hf", "Hf", "Hf", "Hf", "Hf", "Hf"], "cartesian_positions_angstrom": [[-1.617, 7.799, -18.828], [2.708, 4.708, -18.803], [0.552, 1.636, -18.776], [-3.78, 4.745, -18.792], [0.64, 8.481, -18.237], [-1.523, 5.43, -18.217], [-5.854, 8.45, -18.122], [-3.671, 11.527, -18.123], [0.542, 3.942, -17.397], [2.688, 6.978, -17.373], [-1.529, 10.001, -17.33], [-3.67, 7.033, -17.324], [-2.621, 3.891, -16.417], [-0.507, 7.023, -16.417], [-4.889, 10.09, -16.293], [-6.982, 6.911, -16.218], [-0.536, 2.399, -15.171], [1.504, 5.503, -15.127], [-4.607, 5.461, -15.059], [-2.631, 8.57, -15.051], [-5.916, 8.644, -14.192], [-3.574, 11.026, -13.931], [-2.157, 7.66, -12.186], [-2.211, 1.671, -11.964], [-0.121, 0.099, -11.812], [-6.511, 7.768, -11.742], [-4.323, 6.402, -11.542], [0.019, 6.449, -11.41], [-2.199, 9.138, -9.895], [-4.332, 4.539, -9.739], [-2.17, 2.98, -9.733], [-4.289, 10.752, -9.697], [-0.031, 4.562, -9.656], [-6.437, 9.272, -9.612], [-2.177, 7.67, -7.634], [-4.32, 6.102, -7.572], [2.164, 7.633, -7.54], [-8.626, 6.13, -7.535], [-6.469, 7.654, -7.535], [-0.022, 6.139, -7.531], [-4.324, 4.586, -5.405], [-4.324, 10.701, -5.405], [0.0, 4.586, -5.405], [-2.162, 9.172, -5.405], [-6.486, 9.172, -5.405], [-2.162, 3.057, -5.405], [-2.162, 7.643, -3.243], [-6.486, 7.643, -3.243], [-2.162, 1.529, -3.243], [-4.324, 6.115, -3.243], [-8.647, 6.115, -3.243], [0.0, 6.115, -3.243], [-4.324, 4.586, -1.081], [-4.324, 10.701, -1.081], [0.0, 4.586, -1.081], [-2.162, 9.172, -1.081], [-6.486, 9.172, -1.081], [-2.162, 3.057, -1.081], [-2.162, 7.643, 1.081], [-6.486, 7.643, 1.081], [-2.162, 1.529, 1.081], [-4.324, 6.115, 1.081], [-8.647, 6.115, 1.081], [0.0, 6.115, 1.081], [-4.324, 4.586, 3.243], [-4.324, 10.701, 3.243], [0.0, 4.586, 3.243], [-2.162, 9.172, 3.243], [-6.486, 9.172, 3.243], [-2.162, 3.057, 3.243], [-2.162, 7.643, 5.405], [-6.486, 7.643, 5.405], [-2.162, 1.529, 5.405], [-4.324, 6.115, 5.405], [-8.647, 6.115, 5.405], [0.0, 6.115, 5.405], [-2.165, 3.073, 7.543], [-6.481, 9.176, 7.555], [-2.162, 9.18, 7.556], [-4.321, 10.715, 7.572], [0.002, 4.599, 7.573], [-4.327, 4.607, 7.589], [2.162, 7.611, 9.67], [-6.481, 7.631, 9.709], [-2.174, 7.635, 9.709], [-0.019, 6.095, 9.787], [-4.313, 12.2, 9.792], [-4.325, 6.078, 9.834], [-2.157, 3.464, 11.334], [2.15, 3.502, 11.376], [-2.167, 9.553, 11.461], [-0.027, 4.737, 12.024], [-4.325, 10.849, 12.032], [-4.305, 4.687, 12.071], [-2.863, 8.071, 14.878], [-6.117, 6.261, 15.155], [-0.294, 2.174, 15.235], [2.06, 4.893, 15.316], [-4.041, 2.887, 15.892], [-2.16, 5.732, 16.032], [-4.223, 11.741, 16.041], [-2.079, 10.228, 17.056], [2.128, 7.246, 17.067], [-4.378, 7.366, 17.117], [0.004, 4.26, 17.142], [-7.516, 7.333, 17.96], [-1.047, 7.285, 18.1], [-5.375, 10.31, 18.102], [-3.159, 4.282, 18.211], [-5.437, 5.773, 18.969], [-3.274, 8.875, 18.993], [-1.116, 2.718, 18.991], [1.049, 5.816, 19.023], [3.372, 6.458, 19.516], [1.17, 3.426, 19.541], [-0.985, 9.54, 19.582], [-3.173, 6.539, 19.59], [-1.056, 4.996, 20.478], [-5.382, 8.063, 20.467], [1.119, 8.062, 20.488], [-3.207, 11.109, 20.473], [-2.124, 8.061, 21.525], [2.204, 4.997, 21.512], [-4.29, 5.01, 21.508], [0.038, 1.929, 21.505], [0.097, 6.48, 22.411], [-4.236, 9.546, 22.422], [-2.058, 3.425, 22.424], [-6.395, 6.495, 22.41], [-2.187, 5.804, 23.007], [-6.518, 8.864, 23.024], [-0.02, 8.863, 23.007], [-4.352, 11.921, 23.02], [0.033, 4.224, 23.912], [-4.29, 7.291, 23.905], [2.199, 7.283, 23.908], [-2.12, 10.364, 23.9], [-1.046, 7.291, 24.932], [-5.38, 10.357, 24.974], [-3.203, 4.234, 24.951], [-7.526, 7.282, 24.983]]}}], "notes_on_the_results": {"notes": ["in cell 1 the two interfaces together are rich in the semiconductor's anions, as the search could choose among a face's endings and add atoms; a real contact with fewer to draw on could have another barrier", "the search could add or remove atoms at the chemical potentials given, as if from a reservoir, and the interface energy includes what that gained; had the two crystals been their only source, with pure elements left over, the same cells would give 1.98 J/m², or less if those elements reacted in turn", "the calculated gap is 0.2 to 0.4 eV narrower than the measured one"]}, "run_times": ["structure search with the learned potential PET-MAD, 3 runs (95 to 144 atoms): 601 to 1,169 s each on 16 vCPUs (AMD EPYC).", "r²SCAN relaxation in our DFT code (141 atoms): 272 s on 16 vCPUs (AMD EPYC).", "r²SCAN single point in our DFT code (141 atoms): 477 s on 60 vCPUs (AMD EPYC)."]}